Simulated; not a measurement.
{"formula": "SrGa2Ge", "space_group": "Pnma", "property": "orbital make-up of the electronic states", "method": {"name": "r²SCAN, with Löwdin's projections of the states", "program": "our DFT code", "known_error": "In our tests on 61 crystals, our DFT code and VASP agreed within 0.05 eV on a centre and 1 point on a share nine times in ten, but another choice of orbitals often changes a share by 10 to 60% of itself, and typically moves a centre by 0.1 eV, or by 0.3 for an early metal's d and 0.7 for a metal's p."}, "notes": ["Our DFT code projects the states on free atoms' orbitals, made orthogonal by Löwdin's method, and our own script averages over energy, so counts and shares are approximate.", "A shell's centre is the mean energy of the middle 80% of its filled states, over all its element's atoms, and its marks are the means around their 10% and 90% points. Its count includes its share of the bonds, so a formally empty shell has one too.", "Energies are from the Fermi level, and states are counted down to −17 eV. A shell may have gaps between its marks, so its centre is a mean and needn't be a level. Weight in a distant band can pull a mark far out, and the centre too.", "Densities of states are of both spins, and are converged to about 5%, except beside narrow peaks and in dips. Those at the Fermi level are averaged over about 0.1 eV, so beside a steep edge they take in its tail.", "The rest of the states lies in shells that aren't named, such as most elements' outer s, or in no orbital, as between the atoms. Most metals' empty p shells aren't projected on, so their neighbours' counts and shares take in part of that weight.", "The empty d shell of Sr is projected on for the shares, and not for the counts.", "The d shell of Sr is wide enough to take in part of the neighbours' states, so its weight at the Fermi level can be too high."], "values": {"filled_shells": {"Ga 4s": {"electrons_per_atom": 1.2, "centre_eV": -6.6, "lower_mark_eV": -10.4, "upper_mark_eV": -2.4}, "Ga 4p": {"electrons_per_atom": 2.4, "centre_eV": -3.3, "lower_mark_eV": -8.8, "upper_mark_eV": -0.8}, "Ge 4s": {"electrons_per_atom": 1.4, "centre_eV": -8.58, "lower_mark_eV": -11.2, "upper_mark_eV": -3.0}, "Ge 4p": {"electrons_per_atom": 2.8, "centre_eV": -3.42, "lower_mark_eV": -7.6, "upper_mark_eV": -1.1}}, "states_at_the_fermi_level_per_eV_per_atom": 0.24, "mean_states_per_eV_per_atom_in_ranges_from_the_fermi_level": {"−1.5 to 0 eV": 0.34, "−0.3 to 0 eV": 0.21, "0 to 0.3 eV": 0.26, "0 to 1.5 eV": 0.39}, "shares_at_the_fermi_level_percent": {"Ga 4p": 41, "Sr 4d": 25, "Ge 4p": 17, "Ga 4s": 7, "Ge 4s": 6, "the rest": 4}, "states_at_the_fermi_level_per_eV_per_atom_of_its_element": {"Sr 4d": 0.24, "Ga 4s": 0.033, "Ga 4p": 0.2, "Ge 4s": 0.061, "Ge 4p": 0.17}}, "structure": {"cell": {"a": 7.451, "b": 4.398, "c": 11.182}, "sites": [["Sr", "4c", 0.1293, 0.25, 0.1342], ["Ga", "4c", 0.0378, 0.25, 0.6453], ["Ga", "4c", 0.1838, 0.25, 0.8501], ["Ge", "4c", 0.1526, 0.25, 0.426]], "relaxed_in": "r²SCAN", "starting_structure": "a calculated one from the Alexandria database"}, "ground_state": {"method": "r²SCAN", "program": "our DFT code", "energy_above_hull_meV_per_atom": 92, "magnetic_order": "none"}, "notes_on_the_results": {"notes": ["Within 1.5 eV of the Fermi level the density of states, per eV and atom and averaged over about 0.1 eV, is highest (0.53) at the lower end of that range. Within 1.5 eV of the Fermi level it is lowest (0.18) at −0.05 eV."]}, "run_times": {"this_property": ["Our DFT code, r²SCAN single point with density of states, 2 runs (16 atoms, 160 k-points, 810-point k-mesh for the density of states): 61 s to 1.8 min each on 16 vCPUs (Intel Xeon).", "Of these, the runs added for the analysis of the shells (methods run: r²SCAN) used 16 vCPU-minutes.", "Of these, the runs added for the analysis of the Fermi level (methods run: r²SCAN) used 29 vCPU-minutes.", "A calculation may also rest on runs that weren't added for it."]}}